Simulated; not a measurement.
{"formula": "Cu3VTe4", "space_group": "P-43m", "property": "point defect", "of": {"defect": "interstitial H"}, "method": {"name": "HSE06 supercell at one k-point, with the atoms held where r²SCAN+rVV10 left them after a search in PBEsol, and corrected for its size", "program": "VASP 6.6.1, with our DFT code for the band gap and the permittivities, and pydefect 0.10.1 for the correction", "known_error": "Hydrogen's levels were 0.09 eV from measured ones on average in eight semiconductors."}, "notes": ["Charges from +1 to −1 were calculated, in a supercell of 48 atoms whose images lie 10.1 Å apart. There, at one mean-value k-point, away from Γ, VASP relaxed twelve defect structures with PBEsol, and then, with r²SCAN+rVV10, the best at each charge that the defect held. A relaxation stops, often at its first step in the second functional, once it is predicted to gain under 4 meV more in the first or 8 meV in the second, and that gain is counted. One that runs out of steps may have up to 50 meV left. The size correction (after Kumagai and Oba) uses a static permittivity of 11.4.", "Only its likeliest places were calculated, so a lower one may have been missed. Only the nearest neighbours are listed, so longer bonds may be left out.", "The remaining notes are on the crystal's structure and ground state.", "r²SCAN+rVV10 puts Cu's and Ag's filled d levels too high, so such a compound's gap is typically 0.6 to 1.1 eV too narrow, and can close."], "caution": "Some of these results are doubtful; see the notes after them.", "structure": {"cell": {"a": 5.846}, "sites": [["Cu", "3c", 0, 0.5, 0.5], ["V", "1b", 0.5, 0.5, 0.5], ["Te", "4e", 0.2467, 0.2467, 0.2467]], "relaxed_in": "r²SCAN+rVV10", "starting_structure": "a calculated one from the Materials Project"}, "values": {"host_band_gap_eV": 1.1, "stable_charges": null, "transition_levels": [{"charges": "+1/0", "above_valence_band_eV": null, "below_conduction_band_eV": null}, {"charges": "0/-1", "above_valence_band_eV": null, "below_conduction_band_eV": null}]}, "ground_state": {"method": "r²SCAN+rVV10", "program": "our DFT code", "energy_above_hull_meV_per_atom": 0, "magnetic_order": "none"}, "notes_on_the_results": {"notes": ["VASP then ran HSE06 on three of the defect's structures and on the perfect cell, with the atoms held. Those are the states that were stable in r²SCAN or might become so, and the hybrid hasn't tested any other charge. The valence-band top is the perfect cell's highest level, moved by r²SCAN's step from its k-point to the true top, and the gap of 1.1 eV is HSE06's by our DFT code. These values leave out spin–orbit coupling, which narrows the ground state's gap by 0.09 eV.", "As the Fermi level rises through the gap, the defect's charge seems to go from +1 to 0, then −1. (+1/0) isn't settled, and came out 0.47 eV above the valence-band top and 0.63 eV below the conduction-band bottom. (0/−1) isn't settled, and came out 0.52 eV above the valence-band top and 0.57 eV below the conduction-band bottom.", "Counting from the valence-band top, the study from r²SCAN+rVV10's energies, in the same gap, has (+1/0) at 0.56 eV; (0/−1) at 0.61 eV.", "At a charge of +1, it has 1 Cu at 1.58 Å and 1 Te at 1.82 Å. At a charge of 0, with one unpaired electron and 58% of the atoms' spin on six V, it has 1 V at 1.62 Å. At a charge of −1, it has 1 V at 1.63 Å.", "At a charge of 0 the host's own atoms have taken moments in the hybrid, which the runs without spin lack. That can make it far too stable, so these levels and energies can't be trusted."]}, "run_times": {"this_property": ["Our DFT code, r²SCAN single point, 2 runs (8 atoms): 5 s (54 k-points) and 9 s (256 k-points) on 4 vCPUs (Intel Xeon).", "Our DFT code, r²SCAN single point with band energies (8 atoms, 108 k-points, bands at 51 k-points): 8 s on 16 vCPUs (Intel Xeon).", "Our DFT code, r²SCAN single point with band energies, 2 runs (8 atoms): 7 s (108 k-points, bands at 44 k-points) and 7 s (5×5×5 k-mesh, bands at 4 k-points) on 4 vCPUs.", "Our DFT code, HSE06 single point with band energies (8 atoms, 5×5×5 k-mesh, bands at 4 k-points): 96 s on 16 vCPUs (AMD EPYC).", "Our DFT code, HSE06 single point (8 atoms, 5×5×5 k-mesh): 23 s on 16 vCPUs (AMD EPYC).", "Our DFT code, r²SCAN DFPT Γ-point phonons, permittivity and Born charges with their ground state (8 atoms, 108 k-points, further k-points of its own for the field's response): 1.8 min on 4 vCPUs (Intel Xeon 6975P-C).", "pydefect, finite-size charge corrections, 14 runs: 2 to 4 s each on 4 vCPUs (AMD EPYC), summing to 32 s.", "Its runs, timed or not, include those on the perfect crystal, and the semilocal search for the defect's structures."]}}